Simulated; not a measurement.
{"formula": "SrSbS2F", "space_group": "P-1", "property": "Bader charges", "method": {"name": "r²SCAN+rVV10, with Bader's analysis of the density", "program": "our DFT code", "known_error": "In our tests on over 100 crystals, our DFT code's and VASP's mean charges of an element differed by 0.01 e in the median, and by about 0.3 e at most, in perchlorates, where our DFT code's match a calculation with all the electrons."}, "notes": ["Sites are numbered by element in the order of the structure's list, and are given only where an element's atoms differ by 0.05 e or more.", "A Bader charge is not an oxidation state: in a salt it's usually smaller, and in an alloy it also counts how the atoms share the space.", "Our own script averages the atoms' charges, and gives any maximum of the density on a bond between two like atoms of a non-metal or metalloid to those atoms.", "The values leave out spin–orbit coupling.", "The remaining notes are on the crystal's structure and ground state.", "The gap in r²SCAN+rVV10 is typically 20 to 30% too narrow, by our tests."], "values": {"mean_charges_e": {"Sr": 1.65, "Sb": 1.23, "S": -1.01, "F": -0.86}, "charges_of_unlike_sites_e": {"S1": -0.91, "S2": -1.11, "S3": -1.11, "S4": -0.92}, "mean_basin_volumes_Å3": {"Sr": 17.0, "Sb": 24.1, "S": 28.9, "F": 13.5}}, "structure": {"cell": {"a": 5.785, "b": 5.857, "c": 13.34, "alpha": 85.58, "beta": 86.12, "gamma": 89.84}, "sites": [["Sr", "2i", 0.2318, 0.4792, 0.106], ["Sr", "2i", 0.2682, 0.0162, 0.8939], ["Sb", "2i", 0.2295, 0.9635, 0.3688], ["Sb", "2i", 0.2735, 0.5975, 0.6318], ["S", "2i", 0.1599, 0.3813, 0.3772], ["S", "2i", 0.2186, 0.9615, 0.1909], ["S", "2i", 0.2809, 0.5278, 0.8093], ["S", "2i", 0.335, 0.0203, 0.6291], ["F", "2i", 0.0001, 0.2489, 0.9993], ["F", "2i", 0.5, 0.2516, 0.9992]], "relaxed_in": "r²SCAN+rVV10", "starting_structure": "a calculated one from the Open Quantum Materials Database"}, "ground_state": {"method": "r²SCAN+rVV10", "program": "our DFT code", "energy_above_hull_meV_per_atom": 0, "magnetic_order": "none"}, "run_times": {"this_property": ["Our DFT code, r²SCAN+rVV10 single point with Bader charges (20 atoms, 100 k-points): 22 s on 16 vCPUs (AMD EPYC)."]}}